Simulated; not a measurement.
{"formula": "Ag3AsS4", "space_group": "Pmn2_1", "property": "point defect", "of": {"defect": "Ni on As's site"}, "method": {"name": "r²SCAN supercell at one k-point, searched from several starting structures in PBEsol, corrected for its size, and set against HSE06's band edges", "program": "VASP 6.6.1, with our DFT code for the band edges and the permittivity, and pydefect 0.10.1 for the correction", "known_error": "Twenty-nine levels of Ti to Cu, nearly all in tetrahedral semiconductors, were 0.2 eV from measured ones on average, but both in gaps of over 3.5 eV were 0.8 too high; formation energies were 0.5 eV off for Schottky and Frenkel pairs, nearly all in halides, and a like calculation of neutral oxygen vacancies was 0.8 eV off."}, "notes": ["Charges from +3 to −4 were calculated, in a supercell of 48 atoms whose images lie 9.6 Å apart. There, at one mean-value k-point, away from Γ, VASP relaxed 35 defect structures with PBEsol, and then, with r²SCAN, the best at each charge that the defect held. A relaxation stops, often at its first step in the second functional, once it is predicted to gain under 4 meV more in the first or 8 meV in the second, and that gain is counted. One that runs out of steps may have up to 50 meV left. The size correction (after Kumagai and Oba) uses a static permittivity of 9.7 to 10.3 by axis.", "The remaining notes are on the crystal's structure and ground state.", "r²SCAN puts Cu's and Ag's filled d levels too high, so such a compound's gap is typically 0.6 to 1.1 eV too narrow, and can close."], "caution": "Some of these results are doubtful; see the notes after them.", "values": {"host_band_gap_eV": 1.56, "stable_charges": [1, 0, -1, -2], "transition_levels": [{"charges": "+1/0", "above_valence_band_eV": 0.49, "below_conduction_band_eV": 1.07}, {"charges": "0/-1", "above_valence_band_eV": 0.93, "below_conduction_band_eV": 0.64}, {"charges": "-1/-2", "above_valence_band_eV": 1.37, "below_conduction_band_eV": 0.2}], "formation_energy_with_fermi_level_at_valence_band_top_eV": {"+3": 2.04, "+2": 1.88, "+1": 1.39, "0": 1.88, "-1": 2.8, "-2": 4.17, "-3": 6.32}, "formation_energy_with_fermi_level_in_mid_gap_eV": 1.88, "growth_for_these_energies": {"favours_the_defect": "most", "chemical_potentials_from_elements_at_0_K_eV": {"Ni": -1.26, "As": -0.51}, "in_equilibrium_with": ["solid AgS₂ (structure by analogy)", "solid NiS₂ from the Materials Project", "solid Ag₇AsS₆ from the Materials Project"]}, "unpaired_electrons": {"+1": 0, "0": 1, "-1": 2, "-2": 3}, "capture_of_a_carrier": {"charge_before": -1, "captures": "hole", "zero_phonon_line_eV": 0.93, "relaxation_energy_eV": 0.11, "mean_phonon_energy_meV": null, "huang_rhys_factor": null, "classical_barrier_to_nonradiative_capture_eV": null, "emission_peak_if_radiative_eV": 0.81, "emission_width_at_300_K_eV": 0.18}}, "structure": {"cell": {"a": 7.817, "b": 6.987, "c": 6.615}, "sites": [["Ag", "2a", 0, 0.1495, 0], ["Ag", "4b", 0.2327, 0.3096, 0.46], ["As", "2a", 0, 0.8143, 0.4792], ["S", "2a", 0, 0.1029, 0.6101], ["S", "2a", 0, 0.8132, 0.1485], ["S", "4b", 0.2294, 0.6592, 0.5839]], "relaxed_in": "r²SCAN", "starting_structure": "a measured one from the Crystallography Open Database"}, "ground_state": {"method": "r²SCAN", "program": "our DFT code", "energy_above_hull_meV_per_atom": 0, "magnetic_order": "none"}, "notes_on_the_results": {"notes": ["Aligned by the mean electrostatic potential, HSE06's valence-band top lies 0.47 eV below r²SCAN's, and its conduction-band bottom 0.25 eV above r²SCAN's, whose gap is 0.84 eV with the supercell's settings. Unless it is said below, a deep level stays put while those edges move, so its depth changes by that edge's shift.", "At a charge of −2, with three unpaired electrons and 59% of the atoms' spin on one Ni, it has 4 S at 2.20 Å, where As had 4 S at 2.20 Å. At a charge of −1, with two unpaired electrons and 66% of the atoms' spin on one Ni, it has 4 S at 2.17 Å, where As had 4 S at 2.20 Å. At a charge of 0, with one unpaired electron and 67% of the atoms' spin on one Ni, it has 4 S at 2.15 Å, where As had 4 S at 2.20 Å. At a charge of +1, it has 4 S at 2.12 Å, where As had 4 S at 2.20 Å.", "At a charge of +3 it or the atoms near it can rearrange, but the best such structure that was found misses being stable by 0.66 eV where it comes nearest: it has 4 S at 2.09 to 2.40 Å, where As had 4 S at 2.20 Å, and lies 0.3 Å off the site, and one S atom has moved 1.2 Å off its site.", "At a charge of −1 the defect can capture a hole from the valence-band top, which frees 0.93 eV. The atoms then move, by 2.2 amu^½ Å in mass-weighted distance, and give 0.11 eV to phonons, so the emission peaks at 0.81 eV. Of that relaxation, 0.05 eV is the correction for the cell's size, mostly for the ions' polarisation beyond it. The motion and its forces are only those within the cell. They relax too little within the cell for the phonons' energy to be told from noise, but by a classical estimate the band is 0.18 eV wide at half its height at 300 K. As it came, that energy is 23 meV, for a Huang–Rhys factor of 4.9, which is only for information. The two states' parabolas cross 1.5 eV up, which is the classical barrier to capture without light. Any error in HSE06's gap passes into these energies. This isn't the light of a transition within Ni's own d or f shells, which wasn't calculated. With so little relaxation the barrier can't be told from noise either. In our tests in GaN, this method's emission peaks were 0.15 to 0.9 eV too low.", "Where Ni has a partly filled d or f shell, its levels are less sure, since r²SCAN misplaces such a shell. That near the conduction-band bottom, and at so high a charge, (−1/−2) may not lie in the gap at all, given the error of the correction for the cell's size.", "With the Fermi level at the valence-band top, the formation energy is 8.79 eV at a charge of −4. By these runs that charge is never stable, and in a larger cell the defect may not keep it.", "At a charge of +2 and −3, where it isn't stable, the last carriers may be the band's own, which only so small a cell holds near the defect. The size correction reaches 1.6 eV, so the energy at a charge of −3 is less sure. The level (−1/−2) lies inside r²SCAN's own conduction band, and would leave the gap if it moved with that edge to HSE06's. Only the nearest neighbours are listed, so longer bonds may be left out."]}, "run_times": {"this_property": ["Our DFT code, r²SCAN single point (16 atoms, 36 k-points): 10 s on 4 vCPUs (AMD EPYC).", "Our DFT code, HSE06 single point with band energies (16 atoms, 54 k-points, bands at 2 k-points): 3.8 min on 16 vCPUs (AMD EPYC).", "Our DFT code, r²SCAN single point with band energies (16 atoms, 54 k-points, bands at 4 k-points): 17 s on 4 vCPUs (AMD EPYC).", "Our DFT code, r²SCAN DFPT Γ-point phonons, permittivity and Born charges with their ground state (16 atoms, 72 k-points, 294-point k-mesh for the density and further k-points of its own for the field's response): 5.4 min on 16 vCPUs (AMD EPYC).", "pydefect, finite-size charge corrections, 47 runs: 1 to 3 s each on 4 vCPUs (AMD EPYC), summing to 91 s.", "Its runs, timed or not, include those on the perfect crystal, and any on an element, but not those behind its hull of competing phases."]}}